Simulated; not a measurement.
{"formula": "V5Mn", "space_group": "Cmmm", "property": "magnetic moments under pressure", "method": {"name": "r²SCAN, from cells of slightly less and more volume with the shape and atoms relaxed, at 0 K", "program": "dft", "known_error": "In our tests of r²SCAN on three strongly magnetic metals, the net moment's fall with pressure was within 12% of the measured one in two of them, but three times too small in YFe₂, and in 29 crystals whose d ln m/d ln V was 1 or more, another meta-GGA found no magnetic order in half, and typically differed by a factor of two in the rest."}, "notes": ["r²SCAN can give V, Cr or Mn moments that are too large, or that the real metal lacks, and may then make it far too soft. In one test, on ten metals in which a third or more of the atoms were of those elements and had at least 1 μB, three bulk moduli were 24 to 43% below the measured ones, and the rest within 18%.", "The remaining notes are on the crystal's structure and ground state.", "r²SCAN can give a metal moments that are too large, or that the real one lacks, and can choose the wrong order."], "structure": {"cell": {"a": 4.211, "b": 12.559, "c": 2.96}, "sites": [["V", "2a", 0, 0, 0], ["V", "4i", 0, 0.3341, 0], ["V", "4j", 0, 0.169, 0.5], ["Mn", "2c", 0.5, 0, 0.5]], "relaxed_in": "r²SCAN", "starting_structure": "a calculated one from the Alexandria database"}, "values": {"log_moment_slope_with_log_volume": 5.87, "hydrostatic_bulk_modulus_GPa": 122}, "ground_state": {"method": "r²SCAN", "program": "dft", "energy_above_hull_meV_per_atom": 14, "magnetic_order": "antiferromagnetic"}, "notes_on_the_results": {"notes": ["With 2% less and more volume (steps of 0.02 in ln V), and the shape and atoms relaxed, in the same magnetic order, the pressure changes by +2.51 and −2.38 GPa, which is a bulk modulus of 122 GPa. Each 1% of volume changes a by 0.33%, b by 0.30% and c by 0.37%.", "The integral of the spin density's size, which is 1.03 μB per atom, changes by −12.75% when squeezed and by +10.72% when stretched, so d ln m/d ln V is 5.87."]}, "run_times": {"this_property": ["r²SCAN relaxation in a fixed cell, 8 runs (12 atoms, 576 k-points, spin-polarised): from 34 s to 41 s (both of those: 4 steps) on 16 vCPUs (AMD EPYC), summing to 5.0 min."]}}